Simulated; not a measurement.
{"title": "HBr splitting its H–Br bond, from starts over Mo and N, on bare β-Mo₂N(001)", "sort": "an etchant's dissociation", "process": "chemical etching, by neutral molecules or atoms in a vacuum, with no ions, light or solvent", "equation": "the surface + HBr(g) → Br (on 2 Mo) + H (on 1 N)", "notation": "A star marks an atom that is bound to the rest of the solid, a dot a dangling bond, and (g) one molecule or atom in the gas.", "surface": "bare β-Mo₂N(001).", "molecules": ["HBr, hydrogen bromide"], "series": [{"series": "A molecule parts over two of the surface's atoms (the proton's relay: none; the surface: bare β-Mo₂N(001); the atoms to which its halves are drawn: Mo and N)", "what_changes": "the etchant", "here": "HBr"}, {"series": "A molecule parts over two of the surface's atoms (the etchant: HBr; the proton's relay: none; the atoms to which its halves are drawn: a cation and N)", "what_changes": "the surface and its site", "here": "bare β-Mo₂N(001); Mo and N"}], "method": {"slab": "The slab was cut from the bulk crystal, with 4 atomic layers. The lowest 2 are held at the bulk's places. The best arrangements from annealing with the learned potential PET-MAD-S were at most 0.01 eV lower in DFT. For this record DFT relaxed all but the 48 held atoms of the slab's 96 (Mo₆₄N₃₂), in a periodic cell of 12.01 by 12.01 Å at 90° (1.44 nm²) that is 22.5 Å high.", "dft": "Plane-wave PAW DFT, with a cutoff of 510 eV (around which the plane waves fade out), a 3×3 mesh of k-points centred on Γ, Gaussian smearing of 0.2 eV and a dipole correction. Each gas is one molecule in a box, at the same cutoff. Structures were converged on r²SCAN+rVV10's own forces, to 0.03 eV/Å unless a doubt says otherwise, by our optimiser, in which a learned potential only chooses the next point. Each energy is then a single point with a search for lower electronic states, magnetic ones included. The values in rev-vdW-DF2 and RPBE are such single points on r²SCAN+rVV10's structures, and not those methods' own minima or saddles. RPBE has no dispersion term, so can put a state that dispersion binds, as it does a large adsorbed molecule, far too high.", "search": "Paths were searched with the potential PET-MAD (PET-MAD-S 1.6, learned from r²SCAN without spin), with D3(BJ) added. From 4 choices of reacting atoms it relaxed 80 poses with the bonds half made, tried to climb from 16 of them to saddles, and drove the bonds from 10 other starts, and found 10 paths, repeats included. 2 of the lowest paths were then tried in DFT. The record gives one that runs downhill from the gas if there is one, and otherwise the lowest, preferring those without side reactions. Each saddle has a negative curvature in DFT, and was followed down on both sides. A lower path, or another reaction altogether, may exist. Any barrier between the gas and the path's start wasn't searched for in DFT. Beside those counts, a second search from 36 new starts, with another learned potential, offered DFT one further path.", "zero_point_terms": "They are harmonic, from the vibrations of 10 atoms at and around the reacting bonds, with all the others held."}, "known_errors": ["This sort of step hasn't been checked against measurements. Where 17 saddles from the same search were set against experiments, mostly for small molecules on silicon and metals, r²SCAN+rVV10's energy from the gas was off by 0.38 eV on average (70% of their mean size), and too low in 16. In a related check of 14 measured bonds of H, O, Cl and I atoms to metals, r²SCAN+rVV10 overbound by a mean 12% (28% in the four with a halogen), where RPBE erred by 5%.", "In a random 44 steps with a whole barrier, a harder search from another seed moved that by a mean 0.04 eV (3%), and lowered no highest saddle by over 0.05 eV, but in two it found only a barrier 0.3 or 0.5 eV (5 or 48%) higher. Of eight with a partial or stray path, it lowered one by 1.05 eV (75% of those barriers' mean). Of 11 with no barrier, it gave a saddle in one. ", "Energies are electronic ones, extrapolated to no smearing, with no zero-point, thermal or entropy terms and no spin–orbit coupling. They hold for this slab and coverage, and the slab's size wasn't varied for this case."], "doubts": ["Some of these results are doubtful; see the notes after them."], "reacting_bonds": {"mechanism_searched": "The molecule's Br is drawn towards Mo, but may end elsewhere. Its H is drawn towards N, but may end elsewhere.", "site_and_mechanism": "over two bonded atoms", "bonds_to_break": ["Br97–H98"], "pairs_that_the_search_drew_together": ["Mo89–Br97", "N84–H98"]}, "outcome": "One saddle was found on the path.", "values": [{"quantity": "barrier", "definition": "The energy of the saddle less that of the path's start.", "eV": {"r²SCAN+rVV10": 0.02, "rev-vdW-DF2": 0.04, "RPBE": 0.03}, "agreement": "The slab's 2 methods with dispersion span 0.02 eV.", "zero_point_term_to_add_eV": {"r²SCAN+rVV10": -0.03}}, {"quantity": "saddle's energy from the gas", "definition": "The energy of the saddle less that of the reactants apart. It's negative where the saddle lies below the gas's level.", "eV": {"r²SCAN+rVV10": -0.49, "rev-vdW-DF2": -0.4, "RPBE": 0.1}, "agreement": "The slab's 2 methods with dispersion agree on the sign, and span 0.09 eV, or 18% of r²SCAN+rVV10's value. RPBE, without dispersion, has the opposite sign to r²SCAN+rVV10.", "zero_point_term_to_add_eV": {"r²SCAN+rVV10": 0.0}}, {"quantity": "reverse barrier", "definition": "The energy of the saddle less that of the path's end.", "eV": {"r²SCAN+rVV10": 1.53, "rev-vdW-DF2": 1.38, "RPBE": 1.3}, "agreement": "The slab's 2 methods with dispersion span 0.15 eV, or 10% of r²SCAN+rVV10's value.", "zero_point_term_to_add_eV": {"r²SCAN+rVV10": -0.16}}, {"quantity": "largest rise", "definition": "Each method's own largest rise from one state to a later one, between the reactants and the products, among the states that it calculated. In r²SCAN+rVV10 it's from the path's start to the saddle.", "eV": {"r²SCAN+rVV10": 0.02, "rev-vdW-DF2": 0.04, "RPBE": 0.1}, "agreement": "The slab's 2 methods with dispersion span 0.02 eV.", "zero_point_term_to_add_eV": {"r²SCAN+rVV10": -0.03}}, {"quantity": "adsorption energy", "definition": "The energy of the path's start less that of the reactants apart. It's negative where the gas binds, before it reacts. Only places near the reacting sites were searched.", "eV": {"r²SCAN+rVV10": -0.52, "rev-vdW-DF2": -0.43, "RPBE": 0.07}, "agreement": "The slab's 2 methods with dispersion agree on the sign, and span 0.09 eV, or 17% of r²SCAN+rVV10's value. RPBE, without dispersion, has the opposite sign to r²SCAN+rVV10.", "zero_point_term_to_add_eV": {"r²SCAN+rVV10": 0.03}}, {"quantity": "reaction energy", "definition": "The energy of the path's end less that of the reactants apart. It's negative where the step releases energy. The product is the minimum in which this path ends, and may not be the lowest.", "eV": {"r²SCAN+rVV10": -2.03, "rev-vdW-DF2": -1.77, "RPBE": -1.19}, "agreement": "The slab's 2 methods with dispersion agree on the sign, and span 0.26 eV, or 13% of r²SCAN+rVV10's value. RPBE, without dispersion, has the same sign as r²SCAN+rVV10.", "zero_point_term_to_add_eV": {"r²SCAN+rVV10": 0.15}}], "rate_constants": {"about": "log₁₀ of rates in s⁻¹ over one saddle at one site, by harmonic transition-state theory. Each takes its method's energies, and r²SCAN+rVV10's quantum vibrations of the atoms that the zero-point terms cover, with those under 50 cm⁻¹ raised to that. The spread is that of the methods with dispersion. It isn't the whole error, since tunnelling, other paths, anharmonic motion and the other atoms' entropy are left out. None is given where a barrier is too low for the theory, or from a molecule that the method binds by under 3kT. They haven't been checked against measurements, and aren't rates of growth or etching.", "tables": [{"of": "Backwards from the path's end over the saddle.", "rates": [{"celsius": 25, "log10_per_second": {"r²SCAN+rVV10": -10.3, "rev-vdW-DF2": -7.6, "RPBE": -6.2}, "spread_in_decades": 2.7}, {"celsius": 250, "log10_per_second": {"r²SCAN+rVV10": 0.0, "rev-vdW-DF2": 1.5, "RPBE": 2.3}, "spread_in_decades": 1.5}, {"celsius": 600, "log10_per_second": {"r²SCAN+rVV10": 5.5, "rev-vdW-DF2": 6.5, "RPBE": 6.9}, "spread_in_decades": 1.0}]}]}, "notes": ["In the potential, 10 of the 10 paths that were found reached the product with no saddle.", "In rev-vdW-DF2 the atoms' moments differ much from r²SCAN+rVV10's in the surface before the step, the path's start, the saddle and the path's end.", "In RPBE the atoms' moments differ much from r²SCAN+rVV10's in the surface before the step, the path's start, the saddle and the path's end."], "states": {"about": "All of these are r²SCAN+rVV10's, unless a key names another method. An atom's number is its place in the cell, and a bonded neighbour is any atom within about 1.3 times the sum of the covalent radii, which at a saddle can be a mere contact. Energies count from the surface before the step, with any arriving gas far away. An imaginary wavenumber is from DFT's curvature along a direction that the optimiser's model gave, so its size is a lower limit. Stiff vibrations are the harmonic ones above 1300 cm⁻¹, of the atoms around the reacting bonds alone. Atoms' moments are Hirshfeld's. Where a molecule has no bound empty level, its LUMO is a state of its box. A d band's centre is taken from 10 eV below the Fermi level to 5 eV above. The dipole is the whole cell's, and is positive where its positive end is on top.", "in_order": [{"state": "the surface before the step", "is": "a minimum", "bonded_neighbours_Å": {"N84": "Mo96 2.14, Mo89 2.14, Mo80 2.16, Mo75 2.16, Mo51 2.18", "Mo89": "N60 1.99, N85 2.14, N84 2.14"}, "bader_charges_e": {"N84": -1.52, "Mo89": 0.94}, "moments_muB": {"cell": 0.0, "N84": 0.0, "Mo89": 0.01}, "work_function_eV": 3.78, "d_band_centres_from_the_fermi_level_eV": {"Mo89": -0.63}, "cell's_moment_by_method_muB": {"r²SCAN+rVV10": 0.0, "rev-vdW-DF2": 0.0, "RPBE": 0.0}, "dipole_e_Å": 0.29}, {"state": "the arriving gas", "is": "a molecule of HBr", "lengths_Å": {"Br97–H98": 1.42}, "stiff_vibrations_per_cm": [2637], "bonded_neighbours_Å": {"Br97": "H98 1.42", "H98": "Br97 1.42"}, "bader_charges_e": {"Br97": -0.13, "H98": 0.13}, "homo_lumo_gap_eV": {"r²SCAN+rVV10": 6.8}}, {"state": "the path's start", "is": "a minimum", "energy_eV": -0.52, "lengths_Å": {"Br97–H98": 1.44, "Mo89–Br97": 2.83, "N84–H98": 2.59}, "stiff_vibrations_per_cm": [2410], "bonded_neighbours_Å": {"N84": "Mo51 2.14, Mo80 2.16, Mo75 2.16, Mo89 2.16, Mo96 2.16", "Mo89": "N60 2.05, N85 2.15, N84 2.16, Br97 2.83", "Br97": "H98 1.44, Mo89 2.83", "H98": "Br97 1.44"}, "bader_charges_e": {"N84": -1.54, "Mo89": 0.98, "Br97": -0.16, "H98": 0.17, "sum over the atoms from the gas": 0.01}, "moments_muB": {"cell": 0.06, "N84": 0.0, "Mo89": 0.01, "Br97": 0.0, "H98": 0.0}, "work_function_eV": 3.55, "dipole_e_Å": 0.48}, {"state": "the saddle", "is": "a saddle", "energy_eV": -0.49, "lengths_Å": {"Br97–H98": 1.47, "Mo89–Br97": 2.88, "N84–H98": 1.96}, "imaginary_wavenumber_per_cm": 305, "stiff_vibrations_per_cm": [2085], "bonded_neighbours_Å": {"N84": "Mo51 2.16, Mo80 2.16, Mo75 2.16, Mo96 2.17, Mo89 2.19", "Mo89": "N60 2.04, N85 2.13, N84 2.19, Br97 2.88", "Br97": "H98 1.47, Mo89 2.88", "H98": "Br97 1.47"}, "bader_charges_e": {"N84": -1.55, "Mo89": 0.97, "Br97": -0.25, "H98": 0.23, "sum over the atoms from the gas": -0.02}, "moments_muB": {"cell": 0.04, "N84": 0.0, "Mo89": 0.0, "Br97": 0.0, "H98": 0.0}, "work_function_eV": 3.68, "dipole_e_Å": 0.37}, {"state": "the path's end", "is": "a minimum", "energy_eV": -2.03, "lengths_Å": {"Br97–H98": 3.22, "Mo89–Br97": 2.78, "N84–H98": 1.03}, "stiff_vibrations_per_cm": [3323], "bonded_neighbours_Å": {"N84": "H98 1.03, Mo96 2.17, Mo89 2.17, Mo75 2.25, Mo80 2.31", "Mo89": "N60 2.05, N84 2.17, N85 2.28, Br97 2.78", "Br97": "Mo73 2.73, Mo89 2.78", "H98": "N84 1.03"}, "bader_charges_e": {"N84": -1.41, "Mo89": 0.96, "Br97": -0.6, "H98": 0.35, "sum over the atoms from the gas": -0.25}, "moments_muB": {"cell": -0.09, "N84": 0.0, "Mo89": 0.01, "Br97": 0.0, "H98": 0.0}, "work_function_eV": 3.88, "dipole_e_Å": 0.21, "other_bonds_since_the_reactants": "Mo73–Br97 formed, and Mo51–N84 parted"}]}, "structures": {"about": "Positions in Å of the reacting groups and the atoms that hold them, with the vacuum along +z. The minima and saddles are r²SCAN+rVV10's. The slab is periodic in its plane, so two bonded atoms may be printed a cell apart.", "the path's start": "Mo51 3.01 9.02 10.16; N60 4.50 10.51 10.05; Mo73 4.51 13.53 11.96; Mo75 4.50 7.49 11.96; Mo80 1.49 10.50 11.96; N84 2.99 9.00 12.30; N85 6.03 12.03 12.33; Mo89 4.52 10.52 12.09; Mo96 1.47 7.48 12.07; Br97 4.41 10.41 14.92; H98 3.45 9.35 14.83", "the saddle": "Mo51 3.01 9.01 10.17; N60 4.50 10.51 10.05; Mo73 4.51 13.53 11.96; Mo75 4.50 7.49 11.95; Mo80 1.49 10.51 11.96; N84 2.99 9.00 12.33; N85 6.03 12.04 12.34; Mo89 4.54 10.54 12.09; Mo96 1.47 7.48 12.07; Br97 4.34 10.22 14.95; H98 3.44 9.33 14.21", "the path's end": "Mo51 3.01 9.02 10.14; N60 4.51 10.51 10.12; Mo73 4.47 13.45 11.97; Mo75 4.42 7.60 11.95; Mo80 1.54 10.41 11.92; N84 2.99 8.98 13.01; N85 6.03 11.98 12.16; Mo89 4.33 10.46 12.15; Mo96 1.59 7.59 12.10; Br97 3.60 12.17 14.22; H98 2.96 9.02 14.04"}, "notes_on_the_results": {"doubts": ["In r²SCAN+rVV10 this slab is slightly lower with weak magnetic moments, which may be an artefact of the functional."]}, "run_times": ["search for the step's paths with the learned potential PET-MAD and D3(BJ) (98 atoms): 694 s on 16 vCPUs (Intel Xeon).", "starts for a second search with the learned potential PET-MAD and D3(BJ) (98 atoms): 227 s on 8 vCPUs (Intel Xeon).", "searches for saddles and their ends with a learned potential, and not DFT (98 atoms): 33 s on one shared H100.", "single points on a second search's paths with the learned potential PET-MAD and D3(BJ) (98 atoms): 50 s on 4 vCPUs (Intel Xeon).", "r²SCAN+rVV10 relaxation, with the learned potential PET-MAD choosing the steps (96 atoms): 227 s on 16 vCPUs (AMD EPYC).", "r²SCAN+rVV10 single point, with a search for lower electronic states (96 atoms): 11,494 s on 16 vCPUs (Intel Xeon).", "r²SCAN+rVV10 relaxation of a molecule in the DFT code, with the learned potential PET-MAD choosing the steps (2 atoms): 11 s on 8 vCPUs (AMD EPYC).", "r²SCAN+rVV10 single point of a molecule in the DFT code, with a search for lower electronic states (2 atoms): 13 s on 8 vCPUs (AMD EPYC).", "r²SCAN+rVV10 search for saddles and their ends in the DFT code, with the learned potential PET-MAD choosing the steps (98 atoms): 16,684 s on 32 vCPUs (AMD EPYC 9755).", "r²SCAN+rVV10 single point, with a search for lower electronic states, 3 runs (98 atoms): 2,234 to 4,693 s each on 32 vCPUs (AMD EPYC 9755, Intel Xeon).", "rev-vdW-DF2 single point of a molecule in the DFT code, with a search for lower electronic states (2 atoms): 11 s on 8 vCPUs (AMD EPYC).", "RPBE single point of a molecule in the DFT code, with a search for lower electronic states (2 atoms): 6 s on 8 vCPUs (AMD EPYC).", "rev-vdW-DF2 single point, with a search for lower electronic states (96 atoms): 416 s on 32 vCPUs (AMD EPYC 9755).", "RPBE single point, with a search for lower electronic states (96 atoms): 544 s on 32 vCPUs (AMD EPYC 9755).", "rev-vdW-DF2 single points on 3 structures in the DFT code, with a search for lower electronic states (98 atoms): 846 s on 32 vCPUs (Intel Xeon).", "RPBE single points on 3 structures in the DFT code, with a search for lower electronic states (98 atoms): 2,112 s on 32 vCPUs (Intel Xeon).", "r²SCAN+rVV10 force constants by finite differences in the DFT code, 3 runs (98 atoms): 5,001 to 12,604 s each on 32 vCPUs (Intel Xeon).", "r²SCAN+rVV10 force constants by finite differences in the DFT code (2 atoms): 19 s on 8 vCPUs (AMD EPYC).", "r²SCAN+rVV10 force constants by finite differences in the DFT code (96 atoms): 1,874 s on 16 vCPUs (AMD EPYC)."]}